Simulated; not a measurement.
{"formula": "Ca2Ag3Ge", "space_group": "Fmmm", "property": "plasma frequency and Fermi velocity", "method": {"name": "r²SCAN", "program": "The DFT code and BoltzTraP2 26.3.1", "known_error": "In our tests on 28 metals, its plasma frequencies missed the measured ones by 13% in the median and were mostly too high, most of all in the magnets Fe and FeSn, at 1.7 and 2.6 times the measured."}, "notes": ["BoltzTraP2 interpolated the bands from 2526 irreducible k-points. The sums over the Fermi surface are at 300 K, without spin–orbit coupling. The plasma frequency is Drude's, unscreened. All electrons are taken to have one mean free path λ, which isn't calculated. Correlations that make electrons heavier are left out."], "values": {"plasma_frequency_eV": 3.66, "rms_fermi_velocity_1e5_m_per_s": 5.92, "resistivity_times_mean_free_path_1e-16_ohm_m2": 23.8, "lowest_plasma_frequency_eV": 3.47, "highest_plasma_frequency_eV": 3.98, "resistivity_times_mean_free_path_along_best_axis_1e-16_ohm_m2": 16.8, "resistivity_times_mean_free_path_along_worst_axis_1e-16_ohm_m2": 30.3}, "structure": {"cell": {"a": 7.436, "b": 9.169, "c": 16.102}, "sites": [["Ca", "8f", 0.25, 0.25, 0.25], ["Ca", "8g", 0.2437, 0, 0], ["Ag", "8i", 0, 0, 0.171], ["Ag", "16m", 0, 0.2433, 0.4153], ["Ge", "8i", 0, 0, 0.3341]], "relaxed_in": "r²SCAN", "starting_structure": "a calculated one from the Alexandria database"}, "ground_state": {"method": "r²SCAN", "program": "dft", "energy_above_hull_meV_per_atom": 73, "magnetic_order": "none"}, "notes_on_the_results": {"notes": ["The plasma frequency is 3.98 eV along a, 3.49 along b and 3.47 along c, with a root mean square of 3.66. On their own k-mesh, these sums have 0.33 states per eV and atom at the Fermi level.", "The resistivity times λ is 16.8 × 10⁻¹⁶ Ω m² along a, 29.8 along b and 30.3 along c, with a harmonic mean of 23.8."]}, "run_times": {"this_property": ["r²SCAN single point with band energies, 11 runs (12 atoms, 189 k-points): from 22 s (bands at 320 k-points) to 66 s (bands at 842 k-points) on 16 vCPUs, summing to 8.6 min.", "BoltzTraP2, band interpolation and Boltzmann transport, 5 runs (12 atoms, 6 bands): from 3 s (60 irreducible k-points) to 38 s (2,526 irreducible k-points) on 4 vCPUs (AMD EPYC), summing to 60 s.", "Together these used 2.4 vCPU-hours."]}}